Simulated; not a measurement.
{"formula": "In2S3", "space_group": "I4_1/amd", "property": "infrared spectrum", "method": {"name": "r²SCAN, from the harmonic vibrations at Γ and the Born charges", "program": "dft", "known_error": "In our tests of r²SCAN on 200 measured infrared and Raman lines of 41 crystals, half of the frequencies were within 1.6% and nine in ten within 7%, soft ones worst, but no intensity was compared with a measurement."}, "notes": ["By symmetry, the optical modes are 9A1g + 9B1g + 4B2g + 14Eg, seen in Raman spectra alone; 10A2u + 16Eu, seen in infrared spectra alone; and 5A1u + 4A2g + 5B1u + 11B2u, seen in neither.", "Only a few kinds of bond are examined in naming a mode's motion, so it may also stretch others.", "The lines are at their harmonic, transverse frequencies. Stability away from Γ wasn't calculated. Intensities are areas, averaged over directions and for a mole of the formula as it's written. A relative one has the largest as 100, and is null where symmetry forbids the line. Brackets give the direction of the field that is absorbed. Only the main shares of the kinetic energy are given.", "The remaining notes are on the crystal's structure and ground state.", "The gap in r²SCAN is typically 20 to 30% too narrow, by our tests."], "caution": "Some of these results are doubtful; see the notes after them.", "values": {"infrared_active_lines": 26, "strongest_line_cm-1": 212, "its_intensity_km_per_mol": 408, "total_intensity_km_per_mol": 2070, "highest_polar_longitudinal_frequency_cm-1": 360, "lines": [{"frequency_cm-1": 39, "symmetry": "Eu (⊥ c)", "relative_intensity": 0, "raman_active": false, "kinetic_energy": "In 77%, S 23%"}, {"frequency_cm-1": 45, "symmetry": "B1u", "relative_intensity": null, "raman_active": false, "kinetic_energy": "In 86%"}, {"frequency_cm-1": 47, "symmetry": "Eg", "relative_intensity": null, "raman_active": true, "kinetic_energy": "In 83%, S 17%"}, {"frequency_cm-1": 48, "symmetry": "A1u", "relative_intensity": null, "raman_active": false, "kinetic_energy": "In 86%"}, {"frequency_cm-1": 49, "symmetry": "Eu (⊥ c)", "relative_intensity": 0, "raman_active": false, "kinetic_energy": "In 86%"}, {"frequency_cm-1": 55, "symmetry": "Eu (⊥ c)", "relative_intensity": 0, "raman_active": false, "kinetic_energy": "In 87%"}, {"frequency_cm-1": 59, "symmetry": "Eg", "relative_intensity": null, "raman_active": true, "kinetic_energy": "In 78%, S 22%"}, {"frequency_cm-1": 66, "symmetry": "B2u", "relative_intensity": null, "raman_active": false, "kinetic_energy": "In 75%, S 25%"}, {"frequency_cm-1": 66, "symmetry": "A2g", "relative_intensity": null, "raman_active": false, "kinetic_energy": "In 88%"}, {"frequency_cm-1": 68, "symmetry": "B2g", "relative_intensity": null, "raman_active": true, "kinetic_energy": "In 87%"}, {"frequency_cm-1": 75, "symmetry": "A1g", "relative_intensity": null, "raman_active": true, "kinetic_energy": "In 90%"}, {"frequency_cm-1": 76, "symmetry": "B1u", "relative_intensity": null, "raman_active": false, "kinetic_energy": "In 93%"}, {"frequency_cm-1": 77, "symmetry": "A1u", "relative_intensity": null, "raman_active": false, "kinetic_energy": "In 93%"}, {"frequency_cm-1": 78, "symmetry": "B2u", "relative_intensity": null, "raman_active": false, "kinetic_energy": "In 93%"}, {"frequency_cm-1": 79, "symmetry": "Eu (⊥ c)", "relative_intensity": 0, "raman_active": false, "kinetic_energy": "In 87%"}, {"frequency_cm-1": 83, "symmetry": "A2u (∥ c)", "relative_intensity": 0, "raman_active": false, "kinetic_energy": "In 88%"}, {"frequency_cm-1": 86, "symmetry": "Eg", "relative_intensity": null, "raman_active": true, "kinetic_energy": "In 87%"}, {"frequency_cm-1": 91, "symmetry": "B1g", "relative_intensity": null, "raman_active": true, "kinetic_energy": "In 79%, S 21%"}, {"frequency_cm-1": 93, "symmetry": "A2u (∥ c)", "relative_intensity": 2, "raman_active": false, "kinetic_energy": "In 87%"}, {"frequency_cm-1": 94, "symmetry": "B2u", "relative_intensity": null, "raman_active": false, "kinetic_energy": "In 90%"}, {"frequency_cm-1": 95, "symmetry": "Eu (⊥ c)", "relative_intensity": 0, "raman_active": false, "kinetic_energy": "In 79%, S 21%"}, {"frequency_cm-1": 103, "symmetry": "B1g", "relative_intensity": null, "raman_active": true, "kinetic_energy": "In 89%"}, {"frequency_cm-1": 104, "symmetry": "Eg", "relative_intensity": null, "raman_active": true, "kinetic_energy": "In 84%, S 16%"}, {"frequency_cm-1": 116, "symmetry": "A1g", "relative_intensity": null, "raman_active": true, "kinetic_energy": "In 94%"}, {"frequency_cm-1": 125, "symmetry": "Eu (⊥ c)", "relative_intensity": 0, "raman_active": false, "kinetic_energy": "In 73%, S 27%"}, {"frequency_cm-1": 126, "symmetry": "Eg", "relative_intensity": null, "raman_active": true, "kinetic_energy": "In 75%, S 25%"}, {"frequency_cm-1": 138, "symmetry": "B1g", "relative_intensity": null, "raman_active": true, "kinetic_energy": "In 82%, S 18%"}, {"frequency_cm-1": 151, "symmetry": "B2u", "relative_intensity": null, "raman_active": false, "kinetic_energy": "In 88%"}, {"frequency_cm-1": 154, "symmetry": "A2u (∥ c)", "relative_intensity": 5, "raman_active": false, "kinetic_energy": "In 84%, S 16%"}, {"frequency_cm-1": 162, "symmetry": "A1g", "relative_intensity": null, "raman_active": true, "kinetic_energy": "In 90%"}, {"frequency_cm-1": 165, "symmetry": "Eu (⊥ c)", "relative_intensity": 7, "raman_active": false, "kinetic_energy": "In 89%"}, {"frequency_cm-1": 167, "symmetry": "A2g", "relative_intensity": null, "raman_active": false, "kinetic_energy": "S 99%"}, {"frequency_cm-1": 170, "symmetry": "B2g", "relative_intensity": null, "raman_active": true, "kinetic_energy": "S 100%"}, {"frequency_cm-1": 171, "symmetry": "A2u (∥ c)", "relative_intensity": 2, "raman_active": false, "kinetic_energy": "In 93%"}, {"frequency_cm-1": 171, "symmetry": "B1u", "relative_intensity": null, "raman_active": false, "kinetic_energy": "S 99%"}, {"frequency_cm-1": 172, "symmetry": "A2g", "relative_intensity": null, "raman_active": false, "kinetic_energy": "S 100%"}, {"frequency_cm-1": 172, "symmetry": "Eg", "relative_intensity": null, "raman_active": true, "kinetic_energy": "S 99%"}, {"frequency_cm-1": 181, "symmetry": "B2g", "relative_intensity": null, "raman_active": true, "kinetic_energy": "S 95%"}, {"frequency_cm-1": 183, "symmetry": "A1g", "relative_intensity": null, "raman_active": true, "kinetic_energy": "S 100%"}, {"frequency_cm-1": 183, "symmetry": "A1u", "relative_intensity": null, "raman_active": false, "kinetic_energy": "S 94%"}, {"frequency_cm-1": 184, "symmetry": "B2u", "relative_intensity": null, "raman_active": false, "kinetic_energy": "In 94%"}, {"frequency_cm-1": 189, "symmetry": "Eu (⊥ c)", "relative_intensity": 43, "raman_active": false, "kinetic_energy": "S 78%, In 22%", "motion": "stretches In–S"}, {"frequency_cm-1": 197, "symmetry": "Eg", "relative_intensity": null, "raman_active": true, "kinetic_energy": "S 92%"}, {"frequency_cm-1": 198, "symmetry": "Eu (⊥ c)", "relative_intensity": 82, "raman_active": false, "kinetic_energy": "S 87%", "motion": "stretches In–S"}, {"frequency_cm-1": 209, "symmetry": "Eu (⊥ c)", "relative_intensity": 77, "raman_active": false, "kinetic_energy": "S 74%, In 26%", "motion": "stretches In–S"}, {"frequency_cm-1": 212, "symmetry": "A2u (∥ c)", "relative_intensity": 100, "raman_active": false, "kinetic_energy": "S 74%, In 26%", "motion": "stretches In–S"}, {"frequency_cm-1": 214, "symmetry": "Eg", "relative_intensity": null, "raman_active": true, "kinetic_energy": "S 77%, In 23%", "motion": "stretches In–S"}, {"frequency_cm-1": 216, "symmetry": "B1g", "relative_intensity": null, "raman_active": true, "kinetic_energy": "S 95%", "motion": "stretches In–S"}, {"frequency_cm-1": 216, "symmetry": "B1u", "relative_intensity": null, "raman_active": false, "kinetic_energy": "S 88%", "motion": "stretches In–S"}, {"frequency_cm-1": 216, "symmetry": "Eu (⊥ c)", "relative_intensity": 38, "raman_active": false, "kinetic_energy": "S 86%", "motion": "stretches In–S"}, {"frequency_cm-1": 219, "symmetry": "B2u", "relative_intensity": null, "raman_active": false, "kinetic_energy": "S 97%", "motion": "stretches In–S"}, {"frequency_cm-1": 221, "symmetry": "Eg", "relative_intensity": null, "raman_active": true, "kinetic_energy": "S 89%", "motion": "stretches In–S"}, {"frequency_cm-1": 222, "symmetry": "A1u", "relative_intensity": null, "raman_active": false, "kinetic_energy": "S 92%", "motion": "stretches In–S"}, {"frequency_cm-1": 243, "symmetry": "A1g", "relative_intensity": null, "raman_active": true, "kinetic_energy": "S 92%", "motion": "stretches In–S"}, {"frequency_cm-1": 248, "symmetry": "B1g", "relative_intensity": null, "raman_active": true, "kinetic_energy": "S 92%", "motion": "stretches In–S"}, {"frequency_cm-1": 248, "symmetry": "Eg", "relative_intensity": null, "raman_active": true, "kinetic_energy": "S 91%", "motion": "stretches In–S"}, {"frequency_cm-1": 250, "symmetry": "A2u (∥ c)", "relative_intensity": 10, "raman_active": false, "kinetic_energy": "S 94%", "motion": "stretches In–S"}, {"frequency_cm-1": 251, "symmetry": "B2u", "relative_intensity": null, "raman_active": false, "kinetic_energy": "S 86%", "motion": "stretches In–S"}, {"frequency_cm-1": 254, "symmetry": "A2g", "relative_intensity": null, "raman_active": false, "kinetic_energy": "S 89%", "motion": "stretches In–S"}, {"frequency_cm-1": 258, "symmetry": "Eu (⊥ c)", "relative_intensity": 8, "raman_active": false, "kinetic_energy": "S 80%, In 20%", "motion": "stretches In–S"}, {"frequency_cm-1": 261, "symmetry": "Eg", "relative_intensity": null, "raman_active": true, "kinetic_energy": "S 99%"}, {"frequency_cm-1": 262, "symmetry": "Eu (⊥ c)", "relative_intensity": 7, "raman_active": false, "kinetic_energy": "S 92%", "motion": "stretches In–S"}, {"frequency_cm-1": 264, "symmetry": "B1u", "relative_intensity": null, "raman_active": false, "kinetic_energy": "S 92%", "motion": "stretches In–S"}, {"frequency_cm-1": 264, "symmetry": "A1g", "relative_intensity": null, "raman_active": true, "kinetic_energy": "S 99%"}, {"frequency_cm-1": 266, "symmetry": "B1g", "relative_intensity": null, "raman_active": true, "kinetic_energy": "S 86%", "motion": "stretches In–S"}, {"frequency_cm-1": 266, "symmetry": "B2g", "relative_intensity": null, "raman_active": true, "kinetic_energy": "S 91%", "motion": "stretches In–S"}, {"frequency_cm-1": 272, "symmetry": "A1u", "relative_intensity": null, "raman_active": false, "kinetic_energy": "S 93%", "motion": "stretches In–S"}, {"frequency_cm-1": 274, "symmetry": "Eg", "relative_intensity": null, "raman_active": true, "kinetic_energy": "S 78%, In 22%", "motion": "stretches In–S"}, {"frequency_cm-1": 290, "symmetry": "A2u (∥ c)", "relative_intensity": 4, "raman_active": false, "kinetic_energy": "S 81%, In 19%", "motion": "stretches In–S"}, {"frequency_cm-1": 291, "symmetry": "Eu (⊥ c)", "relative_intensity": 4, "raman_active": false, "kinetic_energy": "S 72%, In 28%", "motion": "stretches In–S"}, {"frequency_cm-1": 299, "symmetry": "A2u (∥ c)", "relative_intensity": 12, "raman_active": false, "kinetic_energy": "S 83%, In 17%", "motion": "stretches In–S"}, {"frequency_cm-1": 299, "symmetry": "Eu (⊥ c)", "relative_intensity": 50, "raman_active": false, "kinetic_energy": "S 89%", "motion": "stretches In–S"}, {"frequency_cm-1": 301, "symmetry": "Eg", "relative_intensity": null, "raman_active": true, "kinetic_energy": "S 90%", "motion": "stretches In–S"}, {"frequency_cm-1": 301, "symmetry": "B2u", "relative_intensity": null, "raman_active": false, "kinetic_energy": "S 92%", "motion": "stretches In–S"}, {"frequency_cm-1": 304, "symmetry": "B1g", "relative_intensity": null, "raman_active": true, "kinetic_energy": "S 91%", "motion": "stretches In–S"}, {"frequency_cm-1": 305, "symmetry": "B2u", "relative_intensity": null, "raman_active": false, "kinetic_energy": "S 77%, In 23%", "motion": "stretches In–S"}, {"frequency_cm-1": 306, "symmetry": "A1g", "relative_intensity": null, "raman_active": true, "kinetic_energy": "S 91%", "motion": "stretches In–S"}, {"frequency_cm-1": 309, "symmetry": "A2u (∥ c)", "relative_intensity": 19, "raman_active": false, "kinetic_energy": "S 95%", "motion": "stretches In–S"}, {"frequency_cm-1": 317, "symmetry": "Eu (⊥ c)", "relative_intensity": 23, "raman_active": false, "kinetic_energy": "S 92%", "motion": "stretches In–S"}, {"frequency_cm-1": 320, "symmetry": "B1g", "relative_intensity": null, "raman_active": true, "kinetic_energy": "S 89%", "motion": "stretches In–S"}, {"frequency_cm-1": 320, "symmetry": "Eg", "relative_intensity": null, "raman_active": true, "kinetic_energy": "S 93%", "motion": "stretches In–S"}, {"frequency_cm-1": 350, "symmetry": "A2u (∥ c)", "relative_intensity": 9, "raman_active": false, "kinetic_energy": "S 96%", "motion": "stretches In–S"}, {"frequency_cm-1": 353, "symmetry": "A1g", "relative_intensity": null, "raman_active": true, "kinetic_energy": "S 93%", "motion": "stretches In–S"}, {"frequency_cm-1": 355, "symmetry": "B1g", "relative_intensity": null, "raman_active": true, "kinetic_energy": "S 97%", "motion": "stretches In–S"}, {"frequency_cm-1": 355, "symmetry": "B2u", "relative_intensity": null, "raman_active": false, "kinetic_energy": "S 98%", "motion": "stretches In–S"}, {"frequency_cm-1": 359, "symmetry": "A1g", "relative_intensity": null, "raman_active": true, "kinetic_energy": "S 99%", "motion": "stretches In–S"}, {"frequency_cm-1": 364, "symmetry": "B2u", "relative_intensity": null, "raman_active": false, "kinetic_energy": "S 90%", "motion": "stretches In–S"}]}, "structure": {"origin_choice": 2, "cell": {"a": 7.679, "c": 32.648}, "sites": [["In", "8c", 0, 0, 0], ["In", "8e", 0, 0.25, 0.2045], ["In", "16h", 0, 0.0181, 0.6679], ["S", "16h", 0, 0.0066, 0.7493], ["S", "16h", 0, 0.0119, 0.0778], ["S", "16h", 0, 0.0217, 0.4129]], "relaxed_in": "r²SCAN", "starting_structure": "a measured one from the Crystallography Open Database"}, "measured": ["The measured highest Raman-active phonon that isn't an LO mode is 365 cm⁻¹, by Raman spectroscopy, on a film (Ali et al., Scientific Reports, 2022).", "A measured frequency includes anharmonicity, which a harmonic one leaves out, and a mode that the measurement doesn't see can lie higher."], "ground_state": {"method": "r²SCAN", "program": "dft", "energy_above_hull_meV_per_atom": 0, "magnetic_order": "none"}, "notes_on_the_results": {"notes": ["The second strongest line, at 198 cm⁻¹, is 82% as strong as the strongest, so a small error could make them change places.", "The Born charges, as means over directions and each element's atoms, are 3.36 for In and −2.24 for S. A line's dipole needn't follow from the mean Born charges, since their principal values run from 2.38 to 4.45 for In and from −3.24 to −1.39 for S."]}, "run_times": {"this_property": ["r²SCAN DFPT Γ-point phonons, permittivity and Born charges with their ground state (40 atoms, 25 k-points, 128-point k-mesh for the field's response in a reduced basis): 29 min on 32 vCPUs (AMD EPYC)."]}}